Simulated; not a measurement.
{"formula": "FeNiRh4", "space_group": "Pmmm", "property": "plasma frequency and Fermi velocity", "method": {"name": "r²SCAN", "program": "The DFT code and BoltzTraP2 26.3.1", "known_error": "In our tests on 28 metals, its plasma frequencies missed the measured ones by 13% in the median and were mostly too high, most of all in the magnets Fe and FeSn, at 1.7 and 2.6 times the measured."}, "notes": ["BoltzTraP2 interpolated the bands from 11220 irreducible k-points. The sums over the Fermi surface are at 300 K, without spin–orbit coupling. The plasma frequency is Drude's, unscreened. All electrons are taken to have one mean free path λ, which isn't calculated. Correlations that make electrons heavier are left out.", "These are the figures of the magnetic order that is given, and can change much with that order.", "The remaining notes are on the crystal's structure and ground state.", "r²SCAN puts the magnetic metals Cr, Fe and Co too low in energy beside many of their compounds, so one that has been made can seem unstable, most of all where that element is among its competing phases.", "r²SCAN can give a metal moments that are too large, or that the real one lacks, and can choose the wrong order."], "caution": "The crystal's structure or ground state is in some doubt; see the notes after the results.", "structure": {"cell": {"a": 2.688, "b": 3.672, "c": 7.956}, "sites": [["Fe", "1a", 0, 0, 0], ["Ni", "1h", 0.5, 0.5, 0.5], ["Rh", "2q", 0, 0, 0.3378], ["Rh", "2t", 0.5, 0.5, 0.1665]], "relaxed_in": "r²SCAN", "starting_structure": "a calculated one from the Alexandria database"}, "values": {"plasma_frequency_eV": 2.9, "rms_fermi_velocity_1e5_m_per_s": 1.91, "resistivity_times_mean_free_path_1e-16_ohm_m2": 12.6, "lowest_plasma_frequency_eV": 2.39, "highest_plasma_frequency_eV": 3.3, "resistivity_times_mean_free_path_along_best_axis_1e-16_ohm_m2": 11.2, "resistivity_times_mean_free_path_along_worst_axis_1e-16_ohm_m2": 16.3, "spin_polarisation_of_current_percent": -2}, "ground_state": {"method": "r²SCAN", "program": "dft", "energy_above_hull_meV_per_atom": 88, "magnetic_order": "ferrimagnetic"}, "notes_on_the_results": {"notes": ["The plasma frequency is 3.30 eV along a, 2.94 along b and 2.39 along c, with a root mean square of 2.90.", "The resistivity times λ is 11.2 × 10⁻¹⁶ Ω m² along a, 11.4 along b and 16.3 along c, with a harmonic mean of 12.6.", "The mean plasma frequency is 2.03 eV for the majority spin and 2.08 eV for the minority spin, which add in squares. In these sums the two spins have 0.60 and 0.56 states per eV and atom, with root-mean-square velocities of 1.85 and 1.97 × 10⁵ m/s. With one relaxation time, the current's spin polarisation is 2%, in favour of the minority spin.", "The remaining notes are on the crystal's structure and ground state.", "In its magnetic order, a distortion shifts atoms by up to 0.01 Å, which is averaged out in the structure that is given."]}, "run_times": {"this_property": ["r²SCAN single point with band energies, 109 runs (24 atoms, 300 k-points, spin-polarised): from 75 s (bands at 50 k-points) to 3.4 min (bands at 211 k-points) on 16 vCPUs, summing to 4.0 h.", "BoltzTraP2, band interpolation and Boltzmann transport, 5 runs (24 atoms): from 7 s (40 bands, 50 irreducible k-points) to 32 s (45 bands, 1,998 irreducible k-points) on 4 vCPUs (Intel Xeon), summing to 66 s.", "BoltzTraP2, band interpolation and Boltzmann transport, 2 runs (24 atoms, 45 bands): 2.2 min (5,400 irreducible k-points) and 8.7 min (11,220 irreducible k-points) on 32 vCPUs.", "Together these used 70 vCPU-hours."]}}